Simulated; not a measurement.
{"material": "Fm-3m ZrO₂(111), distorted by relaxation, on P6₃/mmc Ru(0001)", "what": "A dielectric film's permittivity, and the inverse capacitance of its ideal interface, calculated in r²SCAN+rVV10", "check_against_measurements": "The interface capacitance from this method failed its check against measurements, so it is only an ideal, abrupt interface's and shouldn't be taken for a real device's. On six measured capacitors it did worse than guessing, being about 60 m²/F too low for two of amorphous Al₂O₃, for which sapphire stood in, and from 7 too low to 9 too high for the others. The permittivities were far better than guessing, but also missed the bars that were set beforehand: the static one through a few crystals with soft modes, and the electronic one narrowly.", "cell": {"method": "Both lattices are from r²SCAN+rVV10 in VASP, and the electrode is strained to fit the film. This is the pair's smallest fit, whose faces needn't be those that would grow. The learned potential PET-MAD, with D3's dispersion, relaxed 32 placings and chose the endings and how the two lie. r²SCAN+rVV10 in our DFT code then relaxed the stack to 0.01 eV/Å, within any symmetry that it nearly had, and with the electrode's last 3 Å held where that potential left it. The DFT runs have no spin. It wasn't searched for unstable modes, and nothing tests whether the two would react.", "film": {"bulk_lattice_lengths_A": [5.081, 5.081, 5.081], "atoms": 96, "thickness_between_outer_atoms_A": 22.6, "plane_at_the_interface_before_relaxing": "4 O"}, "electrode": {"bulk_lattice_lengths_A": [2.699, 2.699, 4.267], "atoms": 42, "thickness_between_outer_atoms_A": 10.5, "plane_at_the_interface_before_relaxing": "7 Ru", "strain_in_the_plane": "+0.6% and +0.6%"}, "shortest_distance_across": "2.18 Å, from the electrode's Ru to the film's O"}, "warnings": ["Some of these results are doubtful; see the notes after them."], "definitions": "The permittivity is along the film's normal. For a film of thickness t, 1/C per area is t/(ε ε₀) plus this one interface's inverse capacitance, and a capacitor's other interface adds its own. t counts from where the film would begin if all its atoms had the density of its middle, and each Å by which that plane is moved into the film adds 11.29/ε m²/F. A negative value only means that the film acts thinner than t. The added oxide thickness is the same quantity in Å of SiO₂. The electrode's imperfect screening is included. A small part of that, the Fermi level's rise within its bands, was worked out from its levels outside the program. Here t counts from 1.25 Å above the electrode's highest atom. Our DFT code's own output counts t from the input's dielectric_boundary, midway between the two sides, and lacks that small part, so it prints another value.", "with_relaxed_ions": {"method": "r²SCAN+rVV10, on 4×4 k-points with 0.15 eV of Gaussian smearing. A charged sheet over the film draws in 3×10¹² electrons per cm², and the values come from a straight line through the potential's change in the film. The ions relax in its field, at 0 K, with the film free along its normal and in shear but clamped in its plane. Constant forces cancel those that the first relaxation left.", "program": "Our DFT code (PAW, 500 eV)", "known_error": "The permittivity was a median of 4% from measurements at room temperature, on 39 crystals, but four of the five measured above 30 came out 18 to 110% too high. The inverse capacitance failed its check, and in trials on about 40 stacks a thicker film, a tighter relaxation or an electrode's finer k-mesh moved it by up to 0.8 m²/F, but for one that then fell into another structure.", "warnings": ["Some of these results are doubtful; see the notes after them."], "errors_from_the_lines_bend_and_any_leak_alone": {"permittivity": 0.4, "inverse_capacitance_m2_per_F": 0.04}, "static_permittivity": 35.9, "inverse_interface_capacitance_m2_per_F": -0.4, "added_oxide_thickness_A": -0.1, "notes_on_the_results": {"warnings": ["The gate stack's results may be inaccurate because the permittivity varies by 1.1% near the middle of the film. Use a thicker film of one material.", "So high a permittivity rests on a soft mode, and is very sensitive to the lattice and the temperature."]}}, "with_frozen_ions": {"method": "r²SCAN+rVV10, on 4×4 k-points with 0.15 eV of Gaussian smearing. A charged sheet over the film draws in 3×10¹² electrons per cm², and the values come from a straight line through the potential's change in the film. The ions are frozen.", "program": "Our DFT code (PAW, 500 eV)", "known_error": "The permittivity was 5% too high on average, against 36 measured crystals. This inverse capacitance wasn't compared with measurements. A k-mesh twice as fine moved it by up to 0.3 m²/F on ten electrodes. VASP repeated it within 0.5 on five of the six stacks that had a value in both codes.", "errors_from_the_lines_bend_and_any_leak_alone": {"permittivity": 0.009, "inverse_capacitance_m2_per_F": 0.05}, "electronic_permittivity": 5.19, "inverse_interface_capacitance_m2_per_F": -1.5, "added_oxide_thickness_A": -0.5}, "bulk_crystal": {"method": "The dielectric response of the film's bulk crystal in r²SCAN+rVV10, along the film's normal, at 0 K and in a fixed cell", "program": "our DFT code", "known_error": "Against measurements, the electronic value was 5% too high on average (41 crystals). The static one was a median of 5% off (43), but up to 60% too high where a mode is soft, and over three times too high in rutile.", "pressure_at_this_lattice_GPa": -0.4, "static_permittivity": 37.8, "electronic_permittivity": 5.33}, "structure": {"about": "As relaxed above. The first 96 atoms are the film's.", "cell_in_the_plane_A": [[7.185, 0.0], [-3.593, 6.223]], "symbols": "O Zr O O Zr O O Zr O O Zr O O Zr O O Zr O O Zr O O Zr O O Zr O O Zr O O Zr O O Zr O O Zr O O Zr O O Zr O O Zr O O Zr O O Zr O O Zr O O Zr O O Zr O O Zr O O Zr O O Zr O O Zr O O Zr O O Zr O O Zr O O Zr O O Zr O O Zr O O Zr O Ru Ru Ru Ru Ru Ru Ru Ru Ru Ru Ru Ru Ru Ru Ru Ru Ru Ru Ru Ru Ru Ru Ru Ru Ru Ru Ru Ru Ru Ru Ru Ru Ru Ru Ru Ru Ru Ru Ru Ru Ru Ru", "positions_A": "1.93 0.96 40.75; 0.00 2.07 39.87; -3.59 6.37 39.22; 0.00 2.07 37.59; 3.59 6.22 37.02; 1.92 0.96 36.33; 0.00 0.20 34.86; 1.79 1.04 34.05; 0.00 2.07 33.14; 1.98 0.93 31.91; 0.00 2.07 31.10; 0.00 0.17 30.41; 0.00 2.07 28.64; 0.00 0.00 28.13; 1.94 0.95 27.45; 0.00 0.21 25.99; 1.80 1.03 25.17; 0.00 2.07 24.26; 1.98 0.93 23.03; 0.00 2.07 22.24; 0.01 0.17 21.54; 0.00 2.07 19.78; 0.01 0.02 19.24; 1.89 0.90 18.63; 0.00 4.31 40.75; -1.77 5.20 39.94; -1.67 3.04 39.22; -1.95 5.09 37.82; 5.38 3.11 37.02; 0.00 4.30 36.33; 5.57 3.01 34.86; 0.00 4.15 34.05; -1.94 5.10 33.37; 0.00 4.36 31.91; -1.80 5.18 31.09; 5.53 3.03 30.41; -1.98 5.08 28.95; -1.79 3.11 28.13; 0.00 4.31 27.45; -1.61 3.00 25.99; 0.00 4.15 25.17; -1.94 5.10 24.48; 0.00 4.36 23.03; -1.81 5.18 22.20; -1.65 3.02 21.54; -2.02 5.03 20.06; -1.78 3.09 19.24; 0.07 4.30 18.63; 5.25 0.96 40.75; 3.59 2.04 39.94; 0.00 6.22 39.03; 3.59 2.26 37.82; 0.00 6.22 37.00; 5.26 0.96 36.33; 3.59 0.00 34.58; 5.39 1.04 34.05; 3.59 2.24 33.37; 5.21 0.93 31.91; 3.59 2.08 31.09; 3.59 0.00 30.18; 3.59 2.29 28.95; 3.59 0.00 28.14; 5.24 0.95 27.45; 3.59 0.00 25.68; 5.39 1.03 25.17; 3.59 2.24 24.48; 5.20 0.93 23.03; 3.59 2.08 22.20; 0.00 6.22 21.29; 3.58 2.35 20.06; 0.00 6.22 19.27; 5.22 1.02 18.63; 3.59 4.15 40.59; 1.77 5.20 39.94; 1.67 3.04 39.22; 1.95 5.09 37.82; 1.80 3.11 37.02; 3.59 4.15 36.12; 1.62 3.01 34.86; 3.59 4.15 34.06; 1.94 5.10 33.37; 3.59 4.15 31.61; 1.80 5.18 31.09; 1.65 3.03 30.41; 1.98 5.08 28.95; 1.79 3.11 28.13; 3.59 4.15 27.22; 1.61 3.00 25.99; 3.59 4.15 25.19; 1.94 5.10 24.48; 3.59 4.15 22.72; 1.81 5.18 22.20; 1.65 3.03 21.54; 2.04 5.06 20.06; 1.78 3.11 19.24; 3.59 4.15 18.11; -2.57 5.33 6.00; 3.08 5.63 8.05; -2.57 5.33 10.16; 3.08 5.63 12.30; -2.56 5.35 14.41; 3.12 5.61 16.45; 2.05 4.44 6.00; 0.51 4.74 8.05; 2.06 4.44 10.16; 0.50 4.75 12.30; 2.03 4.44 14.41; 0.46 4.67 16.52; 4.11 2.67 6.00; 2.57 2.96 8.05; 4.11 2.67 10.16; 2.57 2.96 12.30; 4.12 2.65 14.41; 2.56 3.00 16.45; -0.51 3.55 6.00; -2.05 3.85 8.05; -0.51 3.56 10.17; -2.05 3.85 12.30; -0.52 3.56 14.43; -2.08 3.83 16.45; 1.54 1.78 6.00; 0.00 2.07 8.05; 1.54 1.77 10.17; 0.00 2.07 12.31; 1.55 1.78 14.43; 0.00 2.07 16.43; 3.59 0.00 6.00; 2.05 0.30 8.05; 0.00 6.22 10.17; 2.07 0.30 12.30; 0.00 6.22 14.48; 2.02 0.37 16.52; 6.16 0.89 6.00; 4.62 1.18 8.05; 6.16 0.89 10.17; 4.61 1.17 12.30; 6.16 0.88 14.43; 4.70 1.17 16.52"}, "notes_on_the_results": {"warnings": ["In the film's middle, bonds have changed by 0.09 Å rms and the spacing by +0.9%. So it is no longer quite the named crystal."]}, "run_times": ["structure search with the learned potential PET-MAD and D3 (138 atoms): 248 s on 16 vCPUs (AMD EPYC).", "r²SCAN+rVV10 relaxation of the stack in our DFT code (138 atoms): 395 s on 16 vCPUs (AMD EPYC).", "r²SCAN+rVV10 gating of the stack with frozen ions in our DFT code (138 atoms): 390 s on 16 vCPUs (AMD EPYC).", "r²SCAN+rVV10 gating of the stack with relaxed ions in our DFT code (138 atoms): 855 s on 32 vCPUs (AMD EPYC).", "r²SCAN+rVV10 dielectric response of the bulk crystal in our DFT code (3 atoms): 14 s on 16 vCPUs (AMD EPYC)."]}